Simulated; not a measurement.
{"formula": "C8H20Cl2N2O3Pt", "space_group": "P-1", "property": "band gap", "method": {"name": "HSE06, without phonons or spin–orbit coupling, but for the values that name the coupling", "program": "dft", "known_error": "In our tests on crystals of molecules or rare-gas atoms, HSE06's gap was 2 to 4.6 eV narrower than our G₀W₀'s and 3.8 narrower than one measured band gap, though 0.3 above one edge of absorption."}, "notes": ["If this gap lies between the filled and the empty d levels of Pt, excitations within that shell can absorb light far below it.", "The change that spin–orbit coupling makes to the gap is from HSE06 made self-consistent with it.", "Coordinates of k are in the reciprocal axes of the conventional cell."], "structure": {"cell": {"a": 7.345, "b": 7.68, "c": 12.637, "alpha": 101.7, "beta": 97.64, "gamma": 109.58}, "sites": [["N", "2i", 0.0955, 0.0338, 0.1619], ["N", "2i", 0.3788, 0.4103, 0.2466], ["H", "2i", 0.0312, 0.9845, 0.2238], ["H", "2i", 0.0192, 0.9394, 0.0849], ["H", "2i", 0.0921, 0.6307, 0.4819], ["H", "2i", 0.0988, 0.8558, 0.4613], ["H", "2i", 0.0745, 0.3593, -0.0034], ["H", "2i", 0.3, 0.8434, 0.5494], ["H", "2i", 0.2551, 0.2858, 0.6424], ["H", "2i", 0.3274, 0.9402, 0.2042], ["H", "2i", 0.3325, 0.5134, 0.402], ["H", "2i", 0.3086, 0.4575, 0.5648], ["H", "2i", 0.3594, 0.0768, 0.1071], ["H", "2i", 0.3592, 0.2267, 0.3509], ["H", "2i", 0.3329, 0.2351, 0.5191], ["H", "2i", 0.3706, 0.6469, 0.0958], ["H", "2i", 0.3455, 0.5151, 0.7964], ["H", "2i", 0.3857, 0.6806, 0.3237], ["H", "2i", 0.3829, 0.3159, 0.9162], ["H", "2i", 0.4274, 0.2202, 0.7893], ["H", "2i", 0.4524, 0.3547, 0.092], ["H", "2i", 0.426, 0.7264, 0.7072], ["Pt", "2i", 0.0674, 0.2919, 0.1776], ["C", "2i", 0.0517, 0.8244, 0.6208], ["C", "2i", 0.1385, 0.7832, 0.5211], ["C", "2i", 0.3074, 0.0645, 0.1829], ["C", "2i", 0.3545, 0.3497, 0.5923], ["C", "2i", 0.4151, 0.2431, 0.2762], ["C", "2i", 0.429, 0.5701, 0.3487], ["C", "2i", 0.5061, 0.4722, 0.1666], ["C", "2i", 0.4862, 0.344, 0.8615], ["O", "2i", -0.0034, 0.6837, 0.6666], ["O", "2i", 0.0393, 0.9823, 0.6523], ["O", "2i", 0.1186, 0.2696, 0.0262], ["Cl", "2i", 0.0345, 0.5883, 0.1868], ["Cl", "2i", 0.2673, 0.8687, 0.8986]], "relaxed_in": "r²SCAN+rVV10", "starting_structure": "a measured one from the Crystallography Open Database"}, "values": {"band_gap_eV": 4.1, "gap_type": "indirect, but nearly direct", "valence_top_at": "zone-boundary point k = (0.5, −0.5, 0)", "conduction_bottom_at": "zone-boundary point k = (0, 0, 0.5)", "least_direct_gap_eV": 4.13, "least_direct_gap_at": "zone-boundary point k = (0, 0, 0.5)", "band_gap_with_spin_orbit_eV": 4.09, "least_direct_gap_with_spin_orbit_eV": 4.1}, "ground_state": {"method": "r²SCAN+rVV10", "program": "dft", "energy_above_hull_meV_per_atom": 170, "band_gap_eV": 2.81, "band_gap_with_spin_orbit_eV": 2.8, "magnetic_order": "none"}, "run_times": {"this_property": ["HSE06 single point with band energies (72 atoms, 18 k-points, bands at 6 k-points): 26 s on 32 vCPUs (AMD EPYC).", "HSE06 single point with band energies (72 atoms, 8 k-points, bands at 1 k-point): 31 s on 16 vCPUs (Intel Xeon).", "HSE06+SOC single point with band energies (72 atoms, 8 k-points, bands at 1 k-point): 1.7 min on 32 vCPUs (AMD EPYC).", "Together these used 77 vCPU-minutes."]}}